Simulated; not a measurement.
{"formula": "Fe2WO6", "space_group": "Pnnm", "property": "altermagnetism and spin splitting", "method": {"name": "r²SCAN+U (U = 2.5 eV on Fe and 3 eV on W)", "program": "dft", "known_error": "Its classing of a given order agreed with a second analysis for all 137 antiferromagnets in our tests, so it is as sure as the calculated order and structure."}, "notes": ["The values leave out spin–orbit coupling.", "The remaining notes are on the crystal's structure and ground state.", "In our tests on oxides, the gap in r²SCAN with a U missed measured ones by 0.5 eV on average, and was about as often too wide as too narrow.", "r²SCAN+U can choose the wrong magnetic order, or give one to a crystal that really has none."], "structure": {"cell": {"a": 4.711, "b": 5.101, "c": 8.497}, "sites": [["Fe", "4e", 0, 0, 0.1923], ["W", "2c", 0, 0.5, 0], ["O", "4g", 0.1972, 0.1796, 0], ["O", "8h", 0.2298, 0.6577, 0.1639]], "relaxed_in": "r²SCAN+U (U = 2.5 eV on Fe and 3 eV on W)", "starting_structure": "a calculated one from the Alexandria database"}, "values": {"is_altermagnet": false, "largest_spin_moment_within_a_sphere_μB": 3.92, "best_other_order_less_best_altermagnet_meV_per_magnetic_atom": -12}, "ground_state": {"method": "r²SCAN+U", "program": "dft", "energy_above_hull_meV_per_atom": 78, "magnetic_order": "antiferromagnetic"}, "notes_on_the_results": {"notes": ["In the calculated order, spins are opposed in all of the Fe–Fe pairs at 3.27 Å and in all at 3.61 Å. The real crystal's pattern can be another.", "It isn't an altermagnet, since an inversion takes one spin's atoms to the other's, which makes the two spins' bands the same at every k-point. Of the orders that were searched, the best altermagnet lies 12 meV per Fe higher. That compares the best order of each sort on the structure and k-points of the search's rougher runs, and so leaves out what each gains by relaxing.", "The remaining notes are on the crystal's structure and ground state.", "Another structure of this formula, a measured one (COD 2310464) in space group Pbcn, lies 68 meV per atom below the crystal."]}}